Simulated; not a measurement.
{"material": "amorphous SiO₂/largely crystalline HfO₂ with an oxide layer of 75% Ce and 25% Eu", "family": "dipole layers between amorphous silica and largely crystalline hafnia", "design": {"dopant": "Eu", "codopant": "Ce", "share": 75}, "added_cations_1e14_per_cm2": {"Ce": 5.44, "Eu": 1.81}, "method": "Learned potentials made this structure. NEP89 quenched the two films, and PET-MAD relaxed them, and then, with every mass set to 25 u, melted the middle of the stack at 5000 K, held it at 3200 K for 4.5 ps, cooled it to 1400 K in 9 ps and then to 100 K, and relaxed it. r²SCAN in VASP at 420 eV (PAW, Γ point, dipole correction) then relaxed it for up to 12 steps, towards 0.12 eV/Å. Atoms tagged 0 stayed where the potentials put them, and those tagged 2 moved as one body. A threshold shift is the vacuum step of a blank, which is the same stack with a layer of HfO₂, less this stack's. The learned potential is poor for open 4f shells, so it melted Y in place of Eu, and only the DFT relaxation tells the two apart. There Eu is trivalent, with its 4f electrons held in the core, so their levels are left out of the gap. Our DFT code has no PAW file of Eu, Gd or Yb with 4f in the core, so VASP calculated these cells. The undoped ones are our DFT code's.", "check_against_measurements": "This method missed its check: for six elements, differences between mean shifts were 0.32 V off, where 0.25 was allowed and predicting no change gives 0.44. That supports a large change's direction, and not its size. The other quantities are unchecked. No measured shift was compared for Ce. No measured shift was compared for Eu.", "limits": "There is no silicon channel, gate metal or fixed charge, and the layer was put at the interface by hand. The potentials have no explicit long-range electrostatics. PET-MAD's energies favour large dipoles more than r²SCAN's do, so it probably exaggerates differences between layers. The slab's free faces can set its gap. The melt's height is fixed by an assumed volume for each oxide, which the added thickness mostly repeats.", "note": "This is one small glass. Its step scatters from glass to glass by 0.6 to 1.2 V, depending on the layer, so only the mean of many is a prediction. A state's shares are of its weight inside VASP's PAW spheres, and another division would give other shares.", "zero_of_the_shifts": "The blank only adds HfO₂ to HfO₂, which should shift nothing, yet its vacuum step lies 0.26 ± 0.05 V from that of the stack with no layer, for an unknown cause. So the zero of these shifts is unsure by about that much, and those from the blank were mostly more negative than the measured ones.", "threshold_shift_of_all_cells_V": {"mean": -0.483, "standard_error": 0.062, "cells": 123, "mean_from_the_stack_with_no_layer": -0.203}, "r2SCAN": {"vacuum_step_hafnia_less_silica_eV": -0.393, "slab_gap_eV": 0.611, "highest_filled_state_shares": {"O": 0.95, "Si": 0.0, "Hf": 0.05, "Eu": 0.0, "Ce": 0.0}, "lowest_empty_state_shares": {"O": 0.01, "Si": 0.0, "Hf": 0.0, "Eu": 0.0, "Ce": 0.99}, "threshold_shift_V": -1.127, "largest_force_left_eV_per_angstrom": 0.158, "dopants": {"Ce": {"effective_coordination_number": 4.82, "oxygen_bond_angstrom": 2.229, "share_of_its_oxygens_on_Si": 0.33, "share_of_its_oxygens_on_Hf": 0.63}, "Eu": {"effective_coordination_number": 5.85, "oxygen_bond_angstrom": 2.375, "share_of_its_oxygens_on_Si": 0.25, "share_of_its_oxygens_on_Hf": 0.5}}, "Si_O_Si_bridges": 41, "oxygens_on_one_Si": 14, "O_O_bonds": 0}, "structure_from_the_learned_potentials": {"cell_angstrom": [10.5, 10.5, 30.0], "elements": "O Si O Si O O O Si O O Si Si O O Si Si O Si O Si O O O O O O Si O O Si Si O Si O O O O O O O O O Si O Si Si Si Si O O O O O O O O Si Si O O O O Si Si O O Si O O O O Si O O Hf O Hf O O O O O O O Hf Hf O Hf O O O O O O O O O O O Hf O Hf O O O Hf Hf O Hf O Hf O O O O Hf O O O O O Hf Hf Hf O Hf O Hf O O O O O Hf Hf O Hf Hf Hf O Hf O Hf O O Eu Ce O O Eu O O O O O Ce Ce O O O Ce O O Ce Ce O O", "tags": "10011010111001110001011000111001110010000001100101111000100010110011111012112111111111122212211122222221211122212221212122211111222121122221112211111111111111111111111", "positions_angstrom": [[5.883, 1.709, 12.573], [8.084, 5.656, 6.824], [2.458, 1.23, 8.021], [1.66, 2.204, 11.261], [4.227, 6.154, 10.124], [4.621, 7.228, 5.73], [1.33, 0.806, 10.507], [8.967, 0.831, 7.409], [6.416, 7.066, 13.73], [1.788, 7.127, 11.018], [2.717, 1.679, 13.818], [7.81, 8.662, 7.026], [7.625, 8.585, 8.659], [8.315, 6.471, 10.968], [6.907, 8.619, 13.853], [6.648, 9.263, 9.772], [8.011, 5.58, 8.453], [2.859, 3.557, 5.992], [8.404, 7.239, 6.498], [5.666, 0.831, 13.898], [5.014, 1.647, 7.467], [7.654, 9.014, 15.194], [0.281, 2.709, 11.959], [6.356, 9.006, 6.394], [0.539, 3.223, 8.189], [4.599, 8.04, 8.193], [6.495, 2.659, 11.405], [9.599, 4.358, 10.315], [6.035, 4.184, 11.686], [5.016, 5.669, 6.144], [3.93, 6.607, 8.619], [7.474, 10.317, 10.715], [1.257, 7.37, 9.484], [2.274, 3.132, 10.088], [9.648, 1.973, 6.46], [4.716, 5.544, 7.722], [8.504, 0.593, 13.123], [10.43, 6.488, 9.177], [6.643, 5.344, 6.06], [5.637, 10.237, 8.983], [2.336, 6.854, 8.377], [2.965, 3.714, 7.603], [6.07, 1.26, 8.614], [8.119, 2.622, 11.483], [2.28, 6.785, 12.563], [10.417, 3.417, 6.67], [4.815, 8.59, 6.664], [1.354, 9.524, 14.177], [9.85, 0.458, 8.703], [2.874, 2.282, 12.326], [8.064, 8.635, 12.643], [1.807, 0.366, 13.429], [10.14, 6.608, 14.897], [3.967, 4.629, 5.397], [7.546, 1.38, 7.967], [0.984, 8.976, 9.269], [8.514, 10.057, 11.914], [3.644, 0.997, 6.879], [3.87, 9.921, 6.448], [9.304, 4.615, 6.44], [1.655, 8.138, 13.342], [1.226, 3.705, 5.688], [9.059, 5.765, 9.71], [9.408, 3.57, 11.713], [8.76, 9.914, 6.621], [3.258, 1.998, 5.632], [0.257, 10.278, 9.868], [3.83, 6.524, 12.973], [5.985, 2.206, 9.929], [9.306, 4.524, 13.034], [9.926, 9.751, 11.185], [2.073, 2.758, 8.555], [9.835, 9.471, 19.755], [3.044, 9.084, 22.782], [6.581, 6.747, 20.419], [8.161, 7.984, 20.935], [1.291, 7.97, 23.067], [4.499, 2.026, 17.725], [2.892, 8.942, 18.061], [1.77, 2.486, 17.63], [1.651, 5.239, 16.334], [0.648, 7.642, 18.417], [9.694, 3.195, 18.727], [1.448, 7.969, 20.841], [6.328, 1.135, 17.222], [4.758, 7.995, 17.629], [5.759, 9.736, 13.528], [10.042, 0.057, 24.17], [8.29, 4.155, 24.596], [4.789, 4.154, 24.603], [6.218, 8.277, 19.039], [8.293, 1.349, 24.545], [1.294, 9.409, 24.594], [4.666, 7.137, 20.867], [6.322, 5.098, 19.326], [1.17, 2.77, 20.976], [10.041, 9.084, 22.78], [8.29, 9.406, 24.596], [4.791, 6.597, 24.546], [3.043, 5.304, 24.172], [10.038, 1.307, 22.585], [3.044, 0.054, 24.172], [1.288, 6.598, 24.539], [8.417, 2.835, 21.01], [1.287, 1.35, 24.542], [2.961, 2.282, 20.346], [9.948, 7.156, 20.102], [8.744, 5.506, 20.192], [6.542, 0.055, 24.172], [3.044, 3.835, 22.781], [8.29, 2.719, 23.07], [2.646, 0.509, 19.587], [6.538, 3.836, 22.782], [3.043, 1.308, 22.59], [4.792, 9.405, 24.599], [2.895, 6.125, 20.302], [6.536, 6.558, 22.59], [7.029, 2.969, 17.74], [6.539, 9.086, 22.78], [2.05, 2.666, 14.863], [10.041, 6.557, 22.586], [8.29, 7.97, 23.07], [6.54, 5.304, 24.174], [4.889, 6.237, 14.942], [0.872, 5.544, 20.239], [1.348, 9.437, 19.368], [6.814, 0.58, 19.152], [8.797, 0.228, 15.082], [1.294, 4.156, 24.596], [3.043, 6.558, 22.588], [4.795, 1.348, 24.548], [5.09, 9.957, 16.997], [8.293, 6.596, 24.54], [10.387, 1.84, 17.489], [8.054, 9.356, 18.867], [10.042, 3.833, 22.781], [4.791, 7.968, 23.071], [1.293, 2.719, 23.068], [10.042, 5.304, 24.169], [6.034, 6.709, 16.612], [10.06, 3.975, 20.477], [8.578, 7.399, 18.414], [4.79, 2.717, 23.072], [6.54, 1.31, 22.588], [3.674, 7.438, 15.858], [0.354, 4.186, 14.807], [5.845, 6.263, 11.443], [2.104, 9.499, 15.597], [0.74, 0.075, 17.743], [3.309, 4.139, 17.333], [8.409, 0.168, 17.218], [1.288, 5.611, 13.059], [10.272, 9.491, 14.482], [5.932, 8.223, 10.736], [4.812, 2.537, 20.982], [9.733, 6.824, 13.034], [7.804, 5.259, 17.535], [6.705, 1.153, 15.138], [9.876, 1.929, 15.589], [9.112, 4.614, 16.295], [1.542, 7.314, 16.574], [3.44, 6.473, 18.389], [3.197, 4.206, 19.658], [3.001, 0.499, 17.099], [6.658, 2.764, 19.92], [4.589, 4.501, 15.617], [4.146, 1.142, 14.452]]}, "structure_after_r2SCAN": {"cell_angstrom": [10.5, 10.5, 30.0], "elements": "O Si O Si O O O Si O O Si Si O O Si Si O Si O Si O O O O O O Si O O Si Si O Si O O O O O O O O O Si O Si Si Si Si O O O O O O O O Si Si O O O O Si Si O O Si O O O O Si O O Hf O Hf O O O O O O O Hf Hf O Hf O O O O O O O O O O O Hf O Hf O O O Hf Hf O Hf O Hf O O O O Hf O O O O O Hf Hf Hf O Hf O Hf O O O O O Hf Hf O Hf Hf Hf O Hf O Hf O O Eu Ce O O Eu O O O O O Ce Ce O O O Ce O O Ce Ce O O", "tags": "10011010111001110001011000111001110010000001100101111000100010110011111012112111111111122212211122222221211122212221212122211111222121122221112211111111111111111111111", "positions_angstrom": [[5.815, 1.529, 12.513], [8.084, 5.656, 6.824], [2.458, 1.23, 8.021], [1.588, 2.173, 11.303], [4.202, 6.084, 10.103], [4.621, 7.228, 5.73], [1.269, 0.771, 10.556], [8.967, 0.831, 7.409], [6.248, 6.857, 13.641], [1.796, 7.087, 10.954], [2.587, 1.451, 13.911], [7.81, 8.662, 7.026], [7.625, 8.585, 8.659], [8.345, 6.425, 10.964], [6.767, 8.392, 13.775], [6.611, 9.221, 9.765], [8.011, 5.58, 8.453], [2.859, 3.557, 5.992], [8.404, 7.239, 6.498], [5.556, 0.612, 13.802], [5.014, 1.647, 7.467], [7.485, 8.742, 15.15], [0.184, 2.677, 11.969], [6.356, 9.006, 6.394], [0.539, 3.223, 8.189], [4.599, 8.04, 8.193], [6.434, 2.561, 11.423], [9.542, 4.292, 10.255], [5.998, 4.074, 11.808], [5.016, 5.669, 6.144], [3.93, 6.607, 8.619], [7.417, 10.24, 10.753], [1.252, 7.376, 9.454], [2.253, 3.065, 10.121], [9.648, 1.973, 6.46], [4.716, 5.544, 7.722], [8.436, 0.438, 13.156], [10.43, 6.488, 9.177], [6.643, 5.344, 6.06], [5.637, 10.237, 8.983], [2.336, 6.854, 8.377], [2.965, 3.714, 7.603], [6.07, 1.26, 8.614], [8.062, 2.504, 11.435], [2.182, 6.628, 12.473], [10.417, 3.417, 6.67], [4.815, 8.59, 6.664], [1.191, 9.301, 14.129], [9.85, 0.458, 8.703], [2.685, 2.222, 12.488], [7.975, 8.473, 12.614], [1.686, 0.16, 13.433], [9.983, 6.364, 14.906], [3.967, 4.629, 5.397], [7.546, 1.38, 7.967], [0.984, 8.976, 9.269], [8.46, 9.921, 11.931], [3.644, 0.997, 6.879], [3.87, 9.921, 6.448], [9.304, 4.615, 6.44], [1.509, 7.939, 13.277], [1.226, 3.705, 5.688], [9.075, 5.74, 9.687], [9.309, 3.5, 11.641], [8.76, 9.914, 6.621], [3.258, 1.998, 5.632], [0.215, 10.248, 9.883], [3.719, 6.327, 12.867], [5.932, 2.21, 9.917], [9.118, 4.456, 12.948], [9.867, 9.66, 11.17], [2.073, 2.758, 8.555], [9.328, 9.012, 19.623], [2.274, 8.611, 22.558], [5.848, 6.297, 20.264], [7.486, 7.56, 20.69], [0.522, 7.496, 22.843], [4.138, 1.623, 17.711], [2.49, 8.528, 17.996], [1.364, 2.044, 17.984], [1.218, 4.817, 16.295], [0.246, 7.174, 18.306], [9.155, 2.925, 18.516], [0.78, 7.52, 20.696], [6.001, 0.741, 17.098], [4.306, 7.607, 17.45], [5.647, 9.521, 13.412], [9.272, -0.417, 23.946], [7.521, 3.681, 24.372], [4.02, 3.68, 24.379], [5.687, 7.798, 18.884], [7.524, 0.875, 24.321], [0.524, 8.935, 24.37], [3.952, 6.778, 20.678], [5.612, 4.659, 19.182], [0.379, 2.325, 20.742], [9.271, 8.611, 22.557], [7.521, 8.933, 24.372], [4.021, 6.124, 24.322], [2.273, 4.831, 23.948], [9.269, 0.834, 22.361], [2.274, -0.42, 23.949], [0.519, 6.125, 24.315], [7.66, 2.495, 20.778], [0.518, 0.876, 24.318], [2.143, 1.961, 20.01], [9.35, 6.768, 19.915], [8.06, 5.146, 19.85], [5.772, -0.419, 23.948], [2.274, 3.361, 22.557], [7.52, 2.245, 22.846], [2.124, 0.027, 19.525], [5.768, 3.362, 22.558], [2.274, 0.834, 22.366], [4.022, 8.932, 24.375], [2.198, 5.79, 20.095], [5.766, 6.085, 22.366], [6.538, 2.588, 17.646], [5.769, 8.612, 22.556], [1.937, 2.238, 15.143], [9.272, 6.083, 22.362], [7.52, 7.496, 22.846], [5.77, 4.83, 23.95], [4.662, 5.907, 14.802], [0.179, 5.131, 20.101], [0.854, 9.002, 19.236], [6.323, 0.137, 18.992], [8.616, -0.07, 15.089], [0.525, 3.683, 24.372], [2.273, 6.084, 22.364], [4.025, 0.875, 24.324], [4.712, 9.573, 16.845], [7.523, 6.122, 24.316], [9.932, 1.398, 17.569], [7.524, 8.902, 18.821], [9.273, 3.359, 22.557], [4.022, 7.494, 22.847], [0.524, 2.245, 22.844], [9.273, 4.831, 23.945], [5.686, 6.377, 16.484], [9.334, 3.618, 20.334], [8.155, 7.098, 18.158], [4.021, 2.244, 22.849], [5.77, 0.836, 22.364], [3.308, 6.999, 15.67], [-0.068, 3.791, 14.822], [5.822, 6.151, 11.392], [1.903, 9.187, 15.554], [0.314, -0.391, 17.612], [2.974, 3.785, 17.186], [8.111, -0.042, 17.191], [1.13, 5.474, 12.904], [10.099, 9.223, 14.388], [5.904, 8.119, 10.671], [3.996, 2.095, 20.754], [9.665, 6.685, 13.009], [7.361, 4.859, 17.468], [6.579, 0.854, 15.067], [9.693, 1.626, 15.65], [8.576, 4.316, 16.04], [1.194, 6.939, 16.468], [2.975, 6.074, 18.166], [2.572, 3.927, 19.552], [2.651, 0.115, 17.121], [5.845, 2.33, 19.784], [4.299, 4.172, 15.416], [4.06, 0.909, 14.383]]}, "run_times": ["melt and quench of 2 cells with the learned potential PET-MAD, 64 runs (167 atoms): 2,068 to 5,262 s each on 4 vCPUs (AMD EPYC, Intel Xeon).", "r²SCAN relaxation in VASP, 128 runs (167 atoms): 1,281 to 13,931 s each on 16 vCPUs (AMD EPYC, Intel Xeon).", "HSE06 single point in VASP, 4 runs (167 atoms): 1,666 to 3,541 s each on 16 vCPUs (AMD EPYC, Intel Xeon)."]}